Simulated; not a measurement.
{"formula": "Yb3AuO6", "space_group": "P-1", "property": "Bader charges", "method": {"name": "r²SCAN, with Bader's analysis of the density", "program": "our DFT code", "known_error": "In our tests on over 100 crystals, our DFT code's and VASP's mean charges of an element differed by 0.01 e in the median, and by about 0.3 e at most, in perchlorates, where our DFT code's match a calculation with all the electrons."}, "notes": ["Sites are numbered by element in the order of the structure's list, and are given only where an element's atoms differ by 0.05 e or more.", "A Bader charge is not an oxidation state: in a salt it's usually smaller, and in an alloy it also counts how the atoms share the space.", "Our own script averages the atoms' charges, and gives any maximum of the density on a bond between two like atoms of a non-metal or metalloid to those atoms.", "The values leave out spin–orbit coupling.", "The remaining notes are on the crystal's structure and ground state.", "r²SCAN binds trivalent Yb too weakly, by about 0.6 eV for each Yb atom beyond its usual error, and divalent YbCl₂ by 0.4, in our tests against measurement. It also puts Yb's filled 4f levels too high, which narrows the gap of a compound of divalent Yb or closes it.", "Beside the open 4f shell of trivalent Ce, Eu or Yb, the gap in r²SCAN usually opens at the 4f levels, and was 4 to 8 times too narrow in our tests on five oxides.", "With spin–orbit coupling a gap in r²SCAN is usually too narrow, so it needn't be nearer the real one than the gap without.", "r²SCAN can choose the wrong magnetic order, or give one to a crystal that really has none."], "caution": "The crystal's structure or ground state is in some doubt; see the notes after the results.", "values": {"mean_charges_e": {"Yb": 2.15, "Au": 1.13, "O": -1.27}, "charges_of_unlike_sites_e": {"O1": -1.19, "O2": -1.21, "O3": -1.4}, "mean_basin_volumes_Å3": {"Yb": 12.1, "Au": 17.0, "O": 12.7}}, "structure": {"cell": {"a": 3.513, "b": 5.464, "c": 6.934, "alpha": 89.83, "beta": 77.19, "gamma": 88.88}, "sites": [["Yb", "1a", 0, 0, 0], ["Yb", "2i", 0.3868, 0.5305, 0.264], ["Au", "1b", 0, 0, 0.5], ["O", "2i", 0.1268, 0.2025, 0.7154], ["O", "2i", 0.1686, 0.6824, 0.6056], ["O", "2i", 0.4781, 0.2558, 0.03]], "relaxed_in": "r²SCAN", "starting_structure": "a guess, made by putting other elements into another crystal's structure, and relaxing or resizing it with learned potentials"}, "ground_state": {"method": "r²SCAN", "program": "our DFT code", "energy_above_hull_meV_per_atom": 0, "magnetic_order": "antiferromagnetic", "kind_of_order_is_decided_in_this_method": false}, "notes_on_the_results": {"notes": ["The remaining notes are on the crystal's structure and ground state.", "The magnetic order is undecided, since the lowest states are too close to rank with confidence.", "The gap depends on the order: in r²SCAN and on the same k-points, another state, with a net moment of 3.0 μB per formula unit, has a gap that is 0.10 eV narrower."]}, "run_times": {"this_property": ["Our DFT code, r²SCAN single point with Bader charges (20 atoms, 176 k-points, spin-polarised): 2.7 min on 16 vCPUs (Intel Xeon)."]}}